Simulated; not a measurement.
{"formula": "YVSb3", "space_group": "Pbcm", "property": "orbital make-up of the electronic states", "method": {"name": "r²SCAN, with Löwdin's projections of the states", "program": "our DFT code", "known_error": "In our tests on 61 crystals, our DFT code and VASP agreed within 0.05 eV on a centre and 1 point on a share nine times in ten, but another choice of orbitals often changes a share by 10 to 60% of itself, and typically moves a centre by 0.1 eV, or by 0.3 for an early metal's d and 0.7 for a metal's p."}, "notes": ["Our DFT code projects the states on free atoms' orbitals, made orthogonal by Löwdin's method, and our own script averages over energy, so counts and shares are approximate.", "A shell's centre is the mean energy of the middle 80% of its filled states, over all its element's atoms, and its marks are the means around their 10% and 90% points. Its count includes its share of the bonds, so a formally empty shell has one too.", "Energies are from the Fermi level, and states are counted down to −17 eV. A shell may have gaps between its marks, so its centre is a mean and needn't be a level. Weight in a distant band can pull a mark far out, and the centre too.", "Densities of states are of both spins, and are converged to about 5%, except beside narrow peaks and in dips. Those at the Fermi level are averaged over about 0.1 eV, so beside a steep edge they take in its tail.", "The rest of the states lies in shells that aren't named, such as most elements' outer s, or in no orbital, as between the atoms. Most metals' empty p shells aren't projected on, so their neighbours' counts and shares take in part of that weight.", "The d shell of Y is wide enough to take in part of the neighbours' states, so its weight in the filled states and at the Fermi level can be too high.", "These states are calculated without spin–orbit coupling, which would split Sb 5p.", "The remaining notes are on the crystal's structure and ground state.", "r²SCAN can give a metal moments that are too large, or that the real one lacks, and can choose the wrong order."], "values": {"filled_shells": {"Y 4d": {"electrons_per_atom": 2.1, "centre_eV": -2.82, "lower_mark_eV": null, "upper_mark_eV": -0.8}, "V 3d": {"electrons_per_atom": 4.0, "centre_eV": -1.49, "lower_mark_eV": -3.9, "upper_mark_eV": -0.3}, "Sb 5s": {"electrons_per_atom": 1.6, "centre_eV": -9.52, "lower_mark_eV": -11.3, "upper_mark_eV": -5.7}, "Sb 5p": {"electrons_per_atom": 3.5, "centre_eV": -3.0, "lower_mark_eV": -5.9, "upper_mark_eV": -1.0}}, "states_at_the_fermi_level_per_eV_per_atom": 0.35, "mean_states_per_eV_per_atom_in_ranges_from_the_fermi_level": {"−1.5 to 0 eV": 0.63, "−0.3 to 0 eV": 0.48, "0 to 0.3 eV": 0.26, "0 to 1.5 eV": 0.5}, "shares_at_the_fermi_level_percent": {"V 3d": 42, "Sb 5p": 38, "Y 4d": 12, "Sb 5s": 4, "the rest": 4}, "states_at_the_fermi_level_per_eV_per_atom_of_its_element": {"Y 4d": 0.2, "V 3d": 0.73, "Sb 5s": 0.024, "Sb 5p": 0.22}}, "structure": {"cell": {"a": 12.857, "b": 6.279, "c": 6.024}, "sites": [["Y", "4d", 0.188, 0.0077, 0.25], ["V", "4c", 0.6027, 0.25, 0], ["Sb", "4c", 0.9967, 0.25, 0], ["Sb", "4d", 0.2734, 0.4835, 0.25], ["Sb", "4d", 0.4351, 0.1082, 0.25]], "relaxed_in": "r²SCAN", "starting_structure": "a calculated one from the Alexandria database"}, "ground_state": {"method": "r²SCAN", "program": "our DFT code", "energy_above_hull_meV_per_atom": 36, "magnetic_order": "antiferromagnetic"}, "notes_on_the_results": {"notes": ["Part of Y 4d lies far down, among the s bands, which pull its lower mark down to −8.5 eV, so that isn't given as a value.", "Within 1.5 eV of the Fermi level the density of states, per eV and atom and averaged over about 0.1 eV, is highest (0.87) at −1.15 eV. Within 1.5 eV of the Fermi level it is lowest (0.25) at +0.15 eV."]}, "run_times": {"this_property": ["Our DFT code, r²SCAN single point with density of states (20 atoms, 108 k-points, 605-point k-mesh for the density of states, spin-polarised): 4.0 min on 16 vCPUs (AMD EPYC)."]}}